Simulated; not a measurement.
{"formula": "K4IrO5", "space_group": "I4", "property": "Mössbauer parameters", "of": {"nucleus": "193Ir"}, "method": {"name": "r²SCAN", "program": "dft", "known_error": "These runs use the DFT code's usual PAW data, as the ground state did."}, "notes": ["The hyperfine field rests on the calculated magnetic order, leaves out its orbital and dipolar parts, which can be as large, and isn't given as a value. It has hardly been tested at this nucleus, and may be several times off.", "Spin–orbit coupling is left out, which can move the gradients at and beside Ir. In our tests it moved some heavy elements' by next to nothing, and Bi's in Bi₂Se₃ by over half.", "The gradients are those of the magnetic state, whose order, uneven filling of the orbitals or slight distortion can give a site a gradient or an asymmetry that the structure's symmetry forbids.", "The gradient at Ir depends on how its open d shell is filled, which spin–orbit coupling, left out here, can change. In our tests on four salts of Fe with nearly degenerate d orbitals, the splittings were mostly 1.6 to 3 times too large.", "The remaining notes are on the crystal's structure and ground state.", "With spin–orbit coupling a gap in r²SCAN is usually too narrow, so it needn't be nearer the real one than the gap without.", "The magnetic orders were compared without spin–orbit coupling, which is strong on Ir, and can change which is lowest.", "r²SCAN can choose the wrong magnetic order, or give one to a crystal that really has none."], "caution": "The crystal's structure or ground state is in some doubt; see the notes after the results.", "structure": {"cell": {"a": 8.039, "c": 5.383}, "sites": [["K", "8c", 0.098, 0.2991, 0], ["Ir", "2a", 0, 0, 0.456], ["O", "2a", 0, 0, 0.1128], ["O", "8c", 0.0735, 0.225, 0.506]], "relaxed_in": "r²SCAN", "starting_structure": "a calculated one from the Alexandria database"}, "values": {"sites": {"Ir": {"isomer_shift_mm_per_s": 0.88, "quadrupole_splitting_mm_per_s": 9.36, "Vzz_1e21_V_per_m2": 60.7, "asymmetry": 0, "Vzz_axis": "along c (towards a neighbouring O)", "contact_hyperfine_field_T": null}}}, "ground_state": {"method": "r²SCAN", "program": "dft", "energy_above_hull_meV_per_atom": 22, "magnetic_order": "antiferromagnetic"}, "notes_on_the_results": {"notes": ["The parameters are for atoms at rest. Velocities are for the γ ray of 73 keV. The splitting has the sign of eQVzz, for the ground level's tabulated quadrupole moment Q of +751 mb (Stone, IAEA, INDC(NDS)-0833, 2021).", "At Ir the calculation gives a contact hyperfine field of size 102.5 T.", "By Löwdin's projections in the DFT code, Ir's d orbitals hold 6.65 electrons, and dxy + dx²−y² − (dxz + dyz)/2 − dz² is −0.05, with z along the axis of Vzz. These counts move charge from anions to cations, so they compare only between sites with like neighbours, and to about 0.03 electron. A positive imbalance makes Vzz more positive, but uneven p orbitals, which aren't counted, often outweigh it.", "The isomer shift is against Ir metal, from the density at the nucleus by a straight line that is fitted to the measured shifts of 7 sites. So few sites make the known error itself unsure, and five of them are complex ions, which we calculated in salts of our own choice.", "The remaining notes are on the crystal's structure and ground state.", "Without a U, the gap in r²SCAN of a compound with moments on an open d shell can be several times too narrow."]}, "run_times": {"this_property": ["r²SCAN single point with electric field gradients (20 atoms, 128 k-points, spin-polarised): 2.6 min on 4 vCPUs (Intel Xeon).", "r²SCAN single point (20 atoms, 128 k-points, spin-polarised): 19 s on 16 vCPUs (Intel Xeon).", "Together these used 16 vCPU-minutes."]}}